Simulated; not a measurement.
{"formula": "C17H18O3", "space_group": "Cc", "property": "orbital make-up of the electronic states", "method": {"name": "r²SCAN+rVV10, with Löwdin's projections of the states", "program": "our DFT code", "known_error": "In our tests on 61 crystals, our DFT code and VASP agreed within 0.05 eV on a centre and 1 point on a share nine times in ten, but another choice of orbitals often changes a share by 10 to 60% of itself, and typically moves a centre by 0.1 eV, or by 0.3 for an early metal's d and 0.7 for a metal's p."}, "notes": ["Our DFT code projects the states on free atoms' orbitals, made orthogonal by Löwdin's method, and our own script averages over energy, so counts and shares are approximate.", "A shell's centre is the mean energy of the middle 80% of its filled states, over all its element's atoms, and its marks are the means around their 10% and 90% points. Its count includes its share of the bonds, so a formally empty shell has one too.", "What a shell has below the lowest energy that is counted, as in the 2s bands of N, O and F, is left out, so its count can be short.", "Energies are from the valence-band top, and states are counted down to −12 eV. A shell may have gaps between its marks, so its centre is a mean and needn't be a level. Weight in a distant band can pull a mark far out, and the centre too.", "The shares of the highest filled and the lowest empty state are means over any states that are degenerate with them. Those within 0.3 eV can differ, since a flatter band nearby can outweigh that state.", "The rest of the states lies in shells that aren't named, such as most elements' outer s, or in no orbital, as between the atoms.", "The remaining notes are on the crystal's structure and ground state.", "In a crystal of molecules, the gap in r²SCAN+rVV10 was typically 35 to 45% narrower than by G₀W₀ in our tests."], "values": {"filled_shells": {"C 2p": {"electrons_per_atom": 2.8, "centre_eV": -4.64, "lower_mark_eV": -9.0, "upper_mark_eV": -0.9}, "H 1s": {"electrons_per_atom": 0.7, "centre_eV": -5.42, "lower_mark_eV": -9.5, "upper_mark_eV": -2.4}, "O 2p": {"electrons_per_atom": 4.5, "centre_eV": -3.63, "lower_mark_eV": -8.1, "upper_mark_eV": -0.5}}, "shares_within_0.3_eV_of_the_valence_band_top_percent": {"O 2p": 55, "C 2p": 35, "H 1s": 7, "the rest": 3}, "shares_within_0.3_eV_of_the_conduction_band_bottom_percent": {"C 2p": 90, "H 1s": 2, "O 2p": 1, "the rest": 8}, "shares_of_the_highest_filled_state_percent": {"O 2p": 48, "C 2p": 43, "H 1s": 6, "the rest": 3}, "shares_of_the_lowest_empty_state_percent": {"C 2p": 88, "H 1s": 2, "O 2p": 1, "the rest": 9}}, "structure": {"cell": {"a": 12.34, "b": 10.274, "c": 10.341, "beta": 93.17}, "sites": [["C", "4a", 0, 0.0202, 0], ["C", "4a", 0.011, 0.0988, 0.8919], ["C", "4a", 0.0629, 0.3117, 0.2225], ["C", "4a", 0.1035, 0.4697, 0.7721], ["C", "4a", 0.1557, 0.3083, 0.1329], ["C", "4a", 0.2009, 0.4774, 0.6895], ["C", "4a", 0.2349, 0.3482, 0.6302], ["C", "4a", 0.2629, 0.1164, 0.7015], ["C", "4a", 0.2704, 0.2482, 0.7331], ["C", "4a", 0.3026, 0.0222, 0.788], ["C", "4a", 0.318, 0.2834, 0.8535], ["C", "4a", 0.3322, 0.3705, 0.546], ["C", "4a", 0.3502, 0.0577, 0.9079], ["C", "4a", 0.3439, 0.2924, 0.4376], ["C", "4a", 0.3573, 0.1888, 0.9401], ["C", "4a", 0.412, 0.4635, 0.5769], ["C", "4a", 0.4328, 0.3069, 0.3617], ["H", "4a", -0.013, 0.3381, 0.1685], ["H", "4a", 0.0588, 0.0558, 0.524], ["H", "4a", 0.0522, 0.2173, 0.2687], ["H", "4a", 0.0319, 0.4381, 0.7125], ["H", "4a", 0.0799, 0.0872, 0.8321], ["H", "4a", 0.1173, 0.405, 0.8547], ["H", "4a", 0.1279, 0.3485, 0.4814], ["H", "4a", 0.1361, 0.2461, 0.0494], ["H", "4a", 0.2295, 0.2713, 0.1847], ["H", "4a", 0.2269, 0.0879, 0.608], ["H", "4a", 0.2681, 0.4819, 0.2505], ["H", "4a", 0.2971, 0.0795, 0.26], ["H", "4a", 0.2818, 0.2206, 0.4131], ["H", "4a", 0.3256, 0.3846, 0.8818], ["H", "4a", 0.3837, -0.0156, 0.9742], ["H", "4a", 0.3961, 0.2187, 0.0321], ["H", "4a", 0.406, 0.4746, 0.1609], ["H", "4a", 0.4409, 0.2449, 0.2777], ["O", "4a", 0.0843, 0.4041, 0.3238], ["O", "4a", 0.1459, 0.7068, 0.0568], ["O", "4a", 0.177, 0.435, 0.0846]], "relaxed_in": "r²SCAN+rVV10", "starting_structure": "a measured one from the Crystallography Open Database"}, "ground_state": {"method": "r²SCAN+rVV10", "program": "our DFT code", "energy_above_hull_meV_per_atom": 192, "magnetic_order": "none"}, "notes_on_the_results": {"notes": ["The remaining notes are on the crystal's structure and ground state.", "Its volume ends 6% smaller than in the measured structure from which it began. The calculation leaves out thermal and zero-point expansion."]}, "run_times": {"this_property": ["Our DFT code, r²SCAN+rVV10 single point with density of states (76 atoms, 48 k-points, 294-point k-mesh for the density of states): 5.8 min on 16 vCPUs (Intel Xeon)."]}}